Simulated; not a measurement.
{"formula": "ZrGe0.35Si0.65O4", "space_group": "I4_1/a", "property": "random alloy", "of": {"alloy": "ZrGe1-xSixO4", "x": 0.65}, "method": {"name": "r²SCAN on a special quasirandom cell of 120 atoms, at 0 K and without the entropy of mixing; the gap is HSE06's without spin–orbit coupling, self-consistent on one k-point, plus what a dense mesh adds in the end members, and with degenerate band edges averaged", "program": "The DFT code, and icet 4.0 for the arrangement"}, "notes": ["In our tests two codes' mixing energies differed by up to 1.3 meV per atom, which here would be 0.03 eV in the interaction parameter.", "The distances are means over each shared site's 4 nearest atoms.", "Our list of phases has no other structure of this formula, so none was compared.", "Coordinates of k are in the reciprocal axes of the conventional cell."], "caution": "Some of these results are doubtful; see the notes after them.", "structure": {"origin_choice": 2, "cell": {"a": 4.786, "c": 10.561}, "sites": [["Zr", "4a", 0, 0.25, 0.125], [{"Ge": 0.35, "Si": 0.65}, "4b", 0, 0.25, 0.625], ["O", "16f", 0.1623, 0.0115, 0.2963]], "relaxed_in": "r²SCAN", "starting_structure": "one between the relaxed ZrGeO4 and ZrSiO4, both begun in the structure of ZrGeO4, which is a measured one from the Crystallography Open Database"}, "values": {"band_gap_eV": 5.96, "band_gap_with_spin_orbit_eV": 5.96, "gap_type": null, "bowing_at_this_x_eV": null, "end_members_gaps_in_this_structure_eV": {"ZrGeO4": 5.78, "ZrSiO4": 5.98}, "mixing_energy_meV_per_atom": 3.9, "interaction_parameter_eV_per_shared_site": 0.103, "formation_energy_eV_per_atom": -3.156, "density_g_per_cm3": 5.46, "volume_Å3_per_atom": 10.08, "volume_above_vegards_law_percent": 0.1, "mean_nearest_neighbour_distances_Å": {"Ge–O": 1.76, "Si–O": 1.65}}, "ground_state": {"method": "r²SCAN", "program": "dft", "energy_above_hull_meV_per_atom": 49}, "notes_on_the_results": {"notes": ["The conduction bottom has only 13% of its weight near k = (0.39, 0.39, 0.89), unlike an end member's, so the gap counts as neither direct nor indirect. It may be narrower in a larger cell.", "The bowing has no value, since a band edge is unlike the end members'. Taken as they stand, the gaps would give 0.24 eV.", "That figure is of the gap from Γ to near k = (0.39, 0.39, 0.89), which is 6.07 eV in ZrGeO4 and 5.98 in ZrSiO4.", "Among measured and predicted phases the hull is of ZrSiO4 (I4_1/amd) and ZrGeO4 (I4_1/a), and lies 45 meV per atom below the end members in this structure, from which the mixing energy is taken.", "The structure is the supercell's average, in ZrGeO4's symmetry, and the atoms lie up to 0.10 Å from its sites. A learned potential took the relaxation's first steps, and DFT finished it.", "The formation energy is relative to ω-Zr (lower in r²SCAN than its usual form), diamond Si, diamond Ge and O₂ molecules."], "on_the_method": {"known_error": "In our tests on crystals other than halides to which it gave 4 to 6 eV, HSE06 missed 14 measured band gaps by 0.4 eV on average, nearly always too narrow, and 28 edges of absorption by as much, either way."}}, "run_times": {"this_property": ["r²SCAN single point, 6 runs (12 atoms): from 7 s (75 k-points, spin-polarised) to 12 s (288 k-points) on 4 vCPUs, summing to 57 s.", "r²SCAN relaxation, 2 runs (12 atoms, 75 k-points, 5 steps): 7 to 9 s each on 4 vCPUs.", "r²SCAN relaxation (120 atoms, 2×2×2 k-mesh, 4 steps): 68 s on 16 vCPUs (AMD EPYC).", "r²SCAN single point with band energies, 7 runs (12 atoms): from 5 s (10 k-points, bands at 4 k-points) to 21 s (75 k-points, bands at 81 k-points) on 4 vCPUs, summing to 67 s.", "r²SCAN single point with band energies (120 atoms, 1 k-point, bands at 10 k-points): 54 s on 16 vCPUs (AMD EPYC).", "The learned potential PET-MAD, first guess at the structure, which DFT may not use (12 atoms): 16 s on 4 vCPUs (AMD EPYC).", "The learned potential PET-MAD, relaxations of the shaken end members, with the choice of their supercell (120 atoms): 34 s on 4 vCPUs (Intel Xeon).", "HSE06 single point with band energies, 4 runs (12 atoms, bands at 4 k-points): from 12 s (4×4×4 k-mesh) to 19 s (10 k-points) on 16 vCPUs (AMD EPYC), summing to 62 s.", "icet and the learned potential PET-MAD, search for a special quasirandom structure, and its relaxation to start DFT from (120 atoms): 41 s on 4 vCPUs (Intel Xeon).", "r²SCAN+SOC single point with band energies, 2 runs (12 atoms, 10 k-points, bands at 4 k-points): 9 to 10 s each on 4 vCPUs (AMD EPYC).", "HSE06 single point with unfolded bands (120 atoms, 1 k-point, bands at 4 k-points): 23 min on 16 vCPUs (AMD EPYC).", "Together these used 7.2 vCPU-hours.", "Its runs, timed or not, include those on its pure end members."]}}